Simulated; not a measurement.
{"formula": "Ni0.25Mn0.75O", "space_group": "Fm-3m", "property": "random alloy", "of": {"alloy": "Ni1-xMnxO", "x": 0.75}, "method": {"name": "r²SCAN+U (U = 1.7 eV on Mn and 2.4 eV on Ni) on a special quasirandom cell of 64 atoms, at 0 K and without the entropy of mixing; the gap is HSE06's without spin–orbit coupling, from that cell's highest filled level to its lowest empty one", "program": "The DFT code, and icet 4.0 for the arrangement", "known_error": "In our tests on 44 magnetic insulators of 3d metals, HSE06 missed the measured gap, mostly an edge of absorption, by 0.7 eV on average, and was usually too wide."}, "notes": ["The gap is that of one small arrangement, whose outermost levels may lie on a few atoms, so it can differ in a larger cell.", "The cell's spins were started in the antiferromagnetic order that was found for MnO. No other start was tried, so a lower state may exist, and a real alloy's spins may be disordered. The mixing energy is taken from each end member's own lowest state, which for NiO is antiferromagnetic.", "r²SCAN+U can choose the wrong magnetic order for an end member, or give one to a crystal that really has none.", "The distances are means over each shared site's 6 nearest atoms.", "The formation energy is relative to Mn's fitted energy, Ni's fitted energy and O₂'s fitted energy."], "caution": "Some of these results are doubtful; see the notes after them.", "structure": {"cell": {"a": 4.377}, "sites": [[{"Ni": 0.25, "Mn": 0.75}, "4a", 0, 0, 0], ["O", "4b", 0.5, 0.5, 0.5]], "relaxed_in": "r²SCAN+U", "starting_structure": "one between the relaxed NiO and MnO, both begun in the structure of NiO, which is a measured one from the Crystallography Open Database"}, "values": {"band_gap_eV": 2.96, "mixing_energy_meV_per_atom": 8.6, "interaction_parameter_eV_per_shared_site": 0.092, "formation_energy_eV_per_atom": -1.777, "net_spin_moment_μB_per_atom": 0.0, "mean_sizes_of_spin_moments_in_atomic_spheres_μB": {"Mn": 4.2, "Ni": 1.66}, "density_g_per_cm3": 5.7, "volume_Å3_per_atom": 10.48, "volume_above_vegards_law_percent": 0.0, "mean_nearest_neighbour_distances_Å": {"Ni–O": 2.14, "Mn–O": 2.2}}, "ground_state": {"method": "r²SCAN+U", "program": "dft", "energy_above_hull_meV_per_atom": 26}, "notes_on_the_results": {"notes": ["Among measured and predicted phases the hull is of Mn3O4 (I4_1/amd) and Ni, and lies 17 meV per atom below the end members in this structure, from which the mixing energy is taken.", "The search for the arrangement kept half of the Mn atoms on the sites of each direction of spin, as a random alloy has them on average.", "The structure is the supercell's average, in NiO's symmetry, and the atoms lie up to 0.10 Å from its sites. A learned potential took the relaxation's first steps, and DFT finished it.", "Another structure of this formula, one from the Materials Project in space group Cmmm, lies 6 meV per atom above the crystal.", "The lowest calculated mixture of competing phases rests on the fitted energy of Ni, with which that metal's compounds are usually off by 0.1 eV for each of its atoms, and seldom by over 0.3. Alloys and other metal-rich compounds of Ni are left out in r²SCAN+U, and one of them might lower the mixture."]}, "run_times": {"this_property": ["r²SCAN+U single point, 10 runs: from 2 s (2 atoms, 8×8×8 k-mesh, light settings) to 7 s (4 atoms, 1,323 k-points, spin-polarised) on 4 vCPUs (Intel Xeon), summing to 35 s.", "r²SCAN+U single point (64 atoms, 72 k-points, spin-polarised): 9.1 min on 16 vCPUs (Intel Xeon).", "r²SCAN+U relaxation, 2 runs (spin-polarised, 5 steps): 7 s (4 atoms, 256 k-points) and 10 s (2 atoms, 8×8×8 k-mesh) on 4 vCPUs (Intel Xeon).", "r²SCAN+U relaxation (64 atoms, 3×3×3 k-mesh, spin-polarised, 4 steps): 7.5 min on 16 vCPUs (Intel Xeon).", "r²SCAN+U single point with band energies, 2 runs (4 atoms, 1,323 k-points, spin-polarised): 10 s (bands at 35 k-points) and 11 s (bands at 156 k-points) on 4 vCPUs (Intel Xeon).", "r²SCAN+U single point with band energies, 2 runs (64 atoms, 72 k-points, spin-polarised): 4.6 min (bands at 29 k-points) and 8.8 min (bands at 77 k-points) on 16 vCPUs (Intel Xeon).", "The learned potential PET-OMat, first guess at the structure, which DFT may not use (2 atoms): 5 s on 4 vCPUs (AMD EPYC).", "r²SCAN+U single point, 13 runs (spin-polarised): from 4 s (2 atoms, 9×9×9 k-mesh, light settings) to 12 s (8 atoms, 256 k-points, light settings) on 4 vCPUs (Intel Xeon), summing to 1.7 min.", "r²SCAN+U search for the lowest filling of the orbitals (2 atoms, 5×5×5 k-mesh, spin-polarised, light settings): 3 s on 4 vCPUs (Intel Xeon).", "r²SCAN+U relaxation, 2 runs (spin-polarised): 6 s (2 atoms, 9×9×9 k-mesh, 4 steps) and 8 s (4 atoms, 196 k-points, 6 steps) on 4 vCPUs (Intel Xeon).", "r²SCAN+U single point with band energies, 2 runs (4 atoms, 864 k-points, spin-polarised): 8 s (bands at 18 k-points) and 11 s (bands at 150 k-points) on 4 vCPUs (Intel Xeon).", "The learned potential PET-OMat, relaxations of the shaken end members, with the choice of their supercell (64 atoms): 15 s on 4 vCPUs (AMD EPYC).", "icet and the learned potential PET-OMat, search for a special quasirandom structure, and its relaxation to start DFT from, 2 runs (64 atoms): 18 to 22 s each on 4 vCPUs (AMD EPYC).", "HSE06 single point with band energies (64 atoms, 8 k-points, bands at 2 k-points, spin-polarised): 8.5 min on 32 vCPUs (Intel Xeon).", "Together these used 13 vCPU-hours.", "Its runs, timed or not, include those on its pure end members."]}}